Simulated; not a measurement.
{"formula": "BaZnIn4", "space_group": "Cmcm", "property": "optical response and colour of a metal", "method": {"name": "r²SCAN", "program": "dft", "known_error": "In our tests on 21 metals, its reflectance near 633 nm missed the measured one by 4 percentage points in the median, but by 19 to 28 in copper, TiN and AuAl₂, and in an earlier test by 38 in VN."}, "notes": ["The spectrum is that of independent particles, without local fields or spin–orbit coupling. The free electrons' damping isn't calculated, but taken as 0.1 eV. The transitions between bands are smeared by 0.1 eV, and their lifetimes, which would smooth peaks and dips, are left out.", "A reflectance is a flat surface's at normal incidence, and the colour is that of its mirror reflection in daylight. They and ε are means over polarisations. The film is free-standing and has that mean ε, and the sunlight is AM1.5G. The sphere is far smaller than the wavelength, and a value for a range is a mean over photon energy.", "The lowest plasmon is taken as the first energy at which ε₁ rises through zero with an ε₂ under 2, or under 5 if that zero is sharp. The strongest peak of energy loss can lie far higher. Over 8 eV ε₁ often grazes zero, so the plasmon can be many eV wide, and another zero could have counted. Its energy hasn't been tested against measurement."], "values": {"unscreened_plasma_energy_of_free_electrons_eV": 4.61, "least_unscreened_plasma_energy_over_polarisations_eV": 3.83, "polarisation_of_plasmon_and_onset": "along a", "lowest_plasmon_eV": 10.64, "interband_onset_eV": null, "reflectance_percent": {"450 nm": 68, "550 nm": 70, "633 nm": 73, "650 nm": 73}, "permittivity_at_633_nm": {"ε1": -18, "ε2": 21}, "interband_ε2": {"0.5 eV": 128, "0.75 eV": 75, "1 eV": 48, "1.25 eV": 40, "1.5 eV": 34, "2 eV": 20, "3 eV": 11, "5 eV": 3.3}, "plasmonic_quality_−ε1/ε2_at_633_nm": 0.83, "colour_CIELAB": {"L*": 87, "a*": 1, "b*": 2, "C*": 2}, "sunlight_absorbed_by_an_opaque_piece_percent": 26, "daylight_through_a_10_nm_film_percent": 20, "width_of_hyperbolic_range_eV": 0.0, "absorption_of_a_small_sphere_in_water_um2_per_um3": {"400 to 700 nm": 12, "700 to 1350 nm": 3.2}, "mean_interband_ε2_from_800_to_2500_nm": 59}, "structure": {"cell": {"a": 4.743, "b": 18.068, "c": 7.567}, "sites": [["Ba", "4c", 0, 0.3814, 0.25], ["Zn", "4c", 0, 0.7275, 0.25], ["In", "4a", 0, 0, 0], ["In", "4c", 0, 0.5725, 0.25], ["In", "8f", 0, 0.1826, 0.0537]], "relaxed_in": "r²SCAN", "starting_structure": "a calculated one from the Alexandria database"}, "ground_state": {"method": "r²SCAN", "program": "dft", "energy_above_hull_meV_per_atom": 93, "magnetic_order": "none"}, "notes_on_the_results": {"notes": ["The free electrons' plasma energy is 4.61 eV (5.2 along a, 3.8 along b and 4.7 along c). The plasmon is given for light polarised along a, where the crystal conducts best. With the transitions between bands, the lowest plasmon lies at 10.64 eV, where that polarisation's ε₁ rises through zero and ε₂, with the free electrons' part, is 0.32.", "For light polarised along a, the ε₂ of the transitions between bands is already over 1 at 0.3 eV, the lowest energy that is looked at, so no onset is given. A clear window, in which it stays under 1 just above the plasmon, is looked for only where the plasmon lies under 5 eV.", "At 633 nm, depending on the polarisation, it reflects 75% along a, 75% along b and 68% along c, a contrast of 7 points.", "The absorption of a small sphere of it in water has no strong, clear peak between 0.5 and 5 eV, but rises to 146 μm² per μm³ by 5 eV. The sphere's plasmon needs ε₁ near −3.5 and a small ε₂."]}, "run_times": {"this_property": ["r²SCAN single point with independent-particle optics (12 atoms, 200 k-points, 100-point k-mesh for the optics, 174 bands, k·p interpolation between the k-points): 2.5 min on 4 vCPUs (AMD EPYC)."]}}